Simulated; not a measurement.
{"formula": "KHg(CN)2Cl·H2O", "space_group": "Pnma", "property": "band gap", "method": {"name": "HSE06, without phonons or spin–orbit coupling, but for the values that name the coupling", "program": "dft", "known_error": "In our tests on crystals other than halides to which it gave 4 to 6 eV, HSE06 missed 14 measured band gaps by 0.4 eV on average, nearly always too narrow, and 28 edges of absorption by as much, either way."}, "notes": ["The change that spin–orbit coupling makes to the gap is from HSE06 made self-consistent with it.", "Coordinates of k are in the reciprocal axes of the conventional cell."], "values": {"band_gap_eV": 4.19, "gap_type": "indirect", "valence_top_at": "Γ", "conduction_bottom_at": "zone-boundary point k = (0, 0.5, 0.5)", "least_direct_gap_eV": 4.34, "least_direct_gap_at": "zone-boundary point k = (0, 0.5, 0.5)", "band_gap_with_spin_orbit_eV": 4.07, "least_direct_gap_with_spin_orbit_eV": 4.22}, "structure": {"cell": {"a": 8.884, "b": 4.156, "c": 18.402}, "sites": [["K", "4c", 0.2162, 0.25, 0.0192], ["Hg", "4c", 0.0199, 0.25, 0.746], ["C", "4c", 0.0468, 0.25, 0.6357], ["C", "4c", 0.4888, 0.25, 0.6441], ["O", "4c", 0.2249, 0.25, 0.4286], ["N", "4c", 0.0635, 0.25, 0.5733], ["N", "4c", 0.4675, 0.25, 0.582], ["H", "4c", 0.1172, 0.25, 0.4349], ["H", "4c", 0.239, 0.25, 0.376], ["Cl", "4c", 0.2343, 0.25, 0.2573]], "relaxed_in": "r²SCAN+rVV10", "starting_structure": "a calculated one from the Materials Cloud three-dimensional crystals database, as copied in the data set Massive Atomic Diversity"}, "ground_state": {"method": "r²SCAN+rVV10", "program": "dft", "energy_above_hull_meV_per_atom": 298, "band_gap_eV": 3.35, "band_gap_with_spin_orbit_eV": 3.24, "magnetic_order": "none"}, "run_times": {"this_property": ["HSE06 single point with band energies (40 atoms, 15 k-points, bands at 4 k-points): 39 s on 32 vCPUs (Intel Xeon).", "HSE06 single point with band energies (40 atoms, 8 k-points, bands at 1 k-point): 43 s on 16 vCPUs (Intel Xeon).", "HSE06+SOC single point with band energies (40 atoms, 8 k-points, bands at 1 k-point): 3.7 min on 32 vCPUs (Intel Xeon).", "Together these used 2.5 vCPU-hours."]}}